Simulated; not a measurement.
{"formula": "Zr3FeAu", "space_group": "Fmmm", "property": "plasma frequency and Fermi velocity", "method": {"name": "r²SCAN", "program": "The DFT code and BoltzTraP2 26.3.1", "known_error": "In our tests on 28 metals, its plasma frequencies missed the measured ones by 13% in the median and were mostly too high, most of all in the magnets Fe and FeSn, at 1.7 and 2.6 times the measured."}, "notes": ["BoltzTraP2 interpolated the bands from 1724 irreducible k-points. The sums over the Fermi surface are at 300 K, without spin–orbit coupling. The plasma frequency is Drude's, unscreened. All electrons are taken to have one mean free path λ, which isn't calculated. Correlations that make electrons heavier are left out.", "These are the figures of the magnetic order that is given, and can change much with that order.", "The remaining notes are on the crystal's structure and ground state.", "r²SCAN puts the magnetic metals Cr, Fe and Co too low in energy beside many of their compounds, so one that has been made can seem unstable, most of all where that element is among its competing phases."], "caution": "The crystal's structure or ground state is in some doubt; see the notes after the results.", "values": {"plasma_frequency_eV": 2.07, "rms_fermi_velocity_1e5_m_per_s": 1.85, "resistivity_times_mean_free_path_1e-16_ohm_m2": 23.9, "lowest_plasma_frequency_eV": 1.67, "highest_plasma_frequency_eV": 2.4, "resistivity_times_mean_free_path_along_best_axis_1e-16_ohm_m2": 19.2, "resistivity_times_mean_free_path_along_worst_axis_1e-16_ohm_m2": 35.3}, "structure": {"cell": {"a": 5.778, "b": 9.156, "c": 14.964}, "sites": [["Zr", "8i", 0, 0, 0.1947], ["Zr", "16m", 0, 0.1744, 0.3807], ["Fe", "8f", 0.25, 0.25, 0.25], ["Au", "8g", 0.2247, 0, 0]], "relaxed_in": "r²SCAN", "starting_structure": "a calculated one from the Alexandria database"}, "ground_state": {"method": "r²SCAN", "program": "dft", "energy_above_hull_meV_per_atom": 162, "magnetic_order": "antiferromagnetic", "kind_of_order_is_decided_in_this_method": false}, "notes_on_the_results": {"notes": ["The plasma frequency is 2.40 eV along b, 2.08 along a and 1.67 along c, with a root mean square of 2.07. On their own k-mesh, these sums have 0.95 states per eV and atom at the Fermi level.", "The resistivity times λ is 19.2 × 10⁻¹⁶ Ω m² along b, 22.3 along a and 35.3 along c, with a harmonic mean of 23.9.", "The remaining notes are on the crystal's structure and ground state.", "The magnetic order is undecided, since the lowest states are too close to rank with confidence. DFT often gives a metal weak moments that the real one lacks, so this one's may not be real."]}, "run_times": {"this_property": ["r²SCAN single point with band energies, 14 runs (20 atoms, 252 k-points, spin-polarised): from 1.7 min (bands at 345 k-points) to 9.4 min (bands at 320 k-points) on 16 vCPUs, summing to 41 min.", "BoltzTraP2, band interpolation and Boltzmann transport, 5 runs (20 atoms): from 7 s (28 bands, 48 irreducible k-points) to 40 s (30 bands, 1,724 irreducible k-points) on 4 vCPUs (AMD EPYC), summing to 76 s.", "Together these used 11 vCPU-hours."]}}